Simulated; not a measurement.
{"formula": "HgSnS", "space_group": "P2_1/m", "property": "Seebeck coefficient against doping and temperature", "of": {"carriers": "holes"}, "method": {"name": "Boltzmann equation at a constant relaxation time, on r²SCAN's bands with spin–orbit coupling and without rVV10", "program": "The DFT code and BoltzTraP2 26.3.1", "known_error": "In our tests on six undoped semimetals at 300 K, it had the wrong sign in four, and missed the measured coefficients by 9 to 177 μV/K. In later tests with the DFT code on ScAs and WSi₂, whose bands overlap by over 1 eV, it had the right signs, and missed their small coefficients by up to 7 μV/K. Our only test on a doped crystal whose bands overlap by over 0.1 eV in r²SCAN was Cu₃SbSe₄, which is really a semiconductor, and there it missed measured coefficients by up to 340 μV/K."}, "notes": ["BoltzTraP2 interpolated the bands from 594 k-points that symmetry leaves distinct, and misses further points near the edges by about 9 meV.", "Each mass is that of one parabolic band with as many holes and the same conductivity or Seebeck coefficient. Those are of the holes alone, and count the undoped crystal's own among them.", "The values without an axis are for grains of all orientations side by side. In so low a symmetry the axes are the conductivity's principal ones, which are found anew at each doping and temperature.", "While one sign of carrier conducts, the coefficient depends on how the relaxation time changes with energy, and not on its length. The second set of values has scattering in proportion to the density of states, which in doped crystals missed measurements by more, nearly always falling short, and sometimes had the wrong sign. Among undoped semimetals it had the measured sign in CoSi, NbP, NbAs, TaAs and ScAs, but on r²SCAN's bands not in Fe₂VAl.", "Doping only moves the Fermi level in the static crystal's bands, which is crude at 10²¹ per cm³. Phonon drag and polarons are left out, and whether the crystal can be so doped or so heated isn't calculated."], "caution": "Some of these results are doubtful; see the notes after them.", "values": {"net_doping_per_cm3": [1e+18, 1e+19, 1e+20, 1e+21], "seebeck_coefficient_microvolt_per_K": {"300 K": [50, 53, 63, 19], "600 K": [49, 53, 78, 37], "900 K": [28, 32, 62, 54]}, "seebeck_coefficient_with_scattering_by_density_of_states_microvolt_per_K": {"300 K": [24, 29, 53, -8], "600 K": [26, 29, 48, -9], "900 K": [24, 25, 35, 2]}, "seebeck_coefficient_by_axis_microvolt_per_K": {"best conducting": {"300 K": [87, 88, 79, 10], "600 K": [98, 101, 104, 23], "900 K": [80, 82, 96, 37]}, "second": {"300 K": [-21, -19, -1, 42], "600 K": [-56, -52, -12, 75], "900 K": [-82, -79, -39, 96]}, "third": {"300 K": [-41, -38, 4, 59], "600 K": [-62, -59, -13, 98], "900 K": [-68, -64, -22, 121]}}, "conductivity_over_relaxation_time_1e18_per_ohm_m_s": {"300 K": [14, 14, 21, 84], "600 K": [19, 19, 24, 81], "900 K": [26, 26, 29, 78]}, "conductivity_over_relaxation_time_by_axis_1e18_per_ohm_m_s": {"best conducting": {"300 K": [28, 30, 51, 200], "600 K": [39, 40, 57, 190], "900 K": [53, 53, 65, 170]}, "second": {"300 K": [10, 9.9, 9.3, 35], "600 K": [13, 13, 12, 36], "900 K": [18, 18, 16, 37]}, "third": {"300 K": [3.8, 3.7, 3.4, 20], "600 K": [5.4, 5.3, 4.7, 21], "900 K": [7.9, 7.8, 7.2, 22]}}, "undoped_seebeck_coefficient_microvolt_per_K": {"300 K": 49, "600 K": 48, "900 K": 27}, "undoped_seebeck_coefficient_with_scattering_by_density_of_states_microvolt_per_K": {"300 K": 23, "600 K": 26, "900 K": 24}, "undoped_seebeck_coefficient_by_axis_microvolt_per_K": {"best conducting": {"300 K": 87, "600 K": 98, "900 K": 79}, "second": {"300 K": -21, "600 K": -56, "900 K": -83}, "third": {"300 K": -41, "600 K": -62, "900 K": -68}}, "undoped_conductivity_over_relaxation_time_1e18_per_ohm_m_s": {"300 K": 14, "600 K": 19, "900 K": 26}, "undoped_conductivity_over_relaxation_time_by_axis_1e18_per_ohm_m_s": {"best conducting": {"300 K": 28, "600 K": 39, "900 K": 52}, "second": {"300 K": 10, "600 K": 13, "900 K": 18}, "third": {"300 K": 3.8, "600 K": 5.4, "900 K": 7.9}}, "undoped_carriers_of_each_sign_per_cm3": {"300 K": 5.6e+19, "600 K": 8e+19, "900 K": 1.2e+20}, "fermi_level_below_the_valence_band_top_eV": {"300 K": [0.05, 0.06, 0.1, 0.39], "600 K": [0.05, 0.05, 0.1, 0.38], "900 K": [0.04, 0.05, 0.09, 0.36]}, "conductivity_mass_in_electron_masses": {"300 K": [0.18, 0.18, 0.18, 0.34], "600 K": [0.19, 0.19, 0.2, 0.35], "900 K": [0.22, 0.22, 0.23, 0.37]}, "seebeck_mass_in_electron_masses": {"300 K": [0.8, 0.8, 0.78, 0.63], "600 K": [0.73, 0.73, 0.71, 0.62], "900 K": [0.7, 0.7, 0.69, 0.63]}, "highest_power_factor_over_relaxation_time_1e10_W_per_m_K2_s": {"300 K": 9.3, "600 K": 21, "900 K": 29}, "doping_at_that_power_factor_per_cm3": {"300 K": 1e+20, "600 K": 3e+20, "900 K": 5e+20}, "seebeck_coefficient_at_that_power_factor_microvolt_per_K": {"300 K": 60, "600 K": 75, "900 K": 76}, "overlap_of_these_bands_eV": 0.16}, "structure": {"cell": {"a": 6.29, "b": 3.923, "c": 7.184, "beta": 112.18}, "sites": [["Hg", "2e", 0.072, 0.25, 0.3725], ["Sn", "2e", 0.2454, 0.25, 0.005], ["S", "2e", 0.5005, 0.25, 0.7837]], "relaxed_in": "r²SCAN+rVV10", "starting_structure": "a calculated one from the Alexandria database"}, "ground_state": {"method": "r²SCAN+rVV10", "program": "dft", "energy_above_hull_meV_per_atom": 92, "magnetic_order": "none"}, "notes_on_the_results": {"notes": ["The undoped crystal's own electrons and holes change the coefficient by 10 μV/K or more up to 10²⁰ per cm³ at 300 K, up to 10²⁰ at 600 K and up to 10²⁰ at 900 K, and the second set's often at heavier doping and lower temperature too. Those values hang on the overlap, and on giving electrons and holes the same relaxation time. r²SCAN can close a real gap. HSE06 gives these bands no gap.", "The bands have an overlap of 0.16 eV, against an overlap of 0.07 eV without spin–orbit coupling. A narrow gap or an overlap can change much with the method, and these results with it.", "Within 0.3 eV of their top, the valence bands have maxima at a point near k = (0.5, 0.14, −0.5) (2 valleys). Here k is in the reciprocal axes of the conventional cell. Valleys with a barrier of under 15 meV between them count as one.", "If the real crystal has a gap, even HSE06 may leave it too narrow or closed, since the structure was relaxed without one, which can move the bonds that set it.", "The undoped values hang on the overlap, and the coefficient above all on the assumption that electrons and holes have the same relaxation time.", "The highest power factor is sought among the dopings of 10¹⁷ to 10²¹ per cm³ that give the coefficient the carriers' own sign, and leave the Fermi level within 0.5 eV of the overlap. At 300, 600 and 900 K its coefficient is under 100 μV/K in size, so the carriers' own conduction of heat would leave a poor thermoelectric.", "The remaining notes are on the crystal's structure and ground state.", "The ground state's bands, in r²SCAN+rVV10, touch or overlap only slightly, and that functional can close a real gap."]}, "run_times": {"this_property": ["r²SCAN single point, 2 runs (6 atoms): 5 s (54 k-points) and 10 s (240 k-points) on 4 vCPUs (AMD EPYC).", "r²SCAN single point with band energies, 2 runs (6 atoms, 140 k-points): 8 s (bands at 219 k-points) and 14 s (bands at 1,307 k-points) on 16 vCPUs (AMD EPYC).", "r²SCAN single point with band energies, 2 runs (6 atoms, 140 k-points): 9 s (bands at 31 k-points) and 10 s (bands at 15 k-points) on 4 vCPUs (AMD EPYC).", "r²SCAN+SOC single point with band energies, 3 runs (6 atoms, 120 k-points): from 12 s (bands at 72 k-points) to 32 s (bands at 301 k-points) on 16 vCPUs (AMD EPYC), summing to 71 s.", "BoltzTraP2, band interpolation and Boltzmann transport (6 atoms, 4 bands, 594 irreducible k-points): 6 s on 4 vCPUs (AMD EPYC).", "BoltzTraP2, band interpolation and search for valleys (6 atoms, 4 bands, 594 irreducible k-points): 5 s on 4 vCPUs (AMD EPYC).", "Together these used 28 vCPU-minutes."]}}